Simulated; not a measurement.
{"formula": "KMgP", "space_group": "P4/nmm", "property": "dielectric response", "method": {"name": "r²SCAN perturbation theory, at 0 K", "program": "dft", "known_error": "In our tests against measurements, in r²SCAN, electronic permittivities of main-group and closed-shell compounds were typically 4% too high (65 crystals), and static ones under 20 were 4% off (85, mostly measured at room temperature)."}, "notes": ["The indices and the reflectance, at normal incidence, hold well below the gap and above the vibrations, and the polarisability is by Clausius and Mossotti's relation. A single permittivity is a mean over directions, and the single index and the reflectance follow from the mean electronic permittivity. The principal indices are listed lowest first, and the birefringence is their spread.", "Tensors have x along a and y in the plane of a and b, and a Born tensor is that of the atom at its site's listed position, with a row for each direction of the field.", "The listed frequencies are harmonic, at Γ and transverse, with each degenerate set given once. Stability away from Γ wasn't calculated.", "The remaining notes are on the crystal's structure and ground state.", "The gap in r²SCAN is typically 20 to 30% too narrow, by our tests."], "caution": "Some of these results are doubtful; see the notes after them.", "values": {"static_permittivity": 10.2, "electronic_permittivity": 5.34, "ionic_permittivity": 4.86, "refractive_index": 2.31, "principal_refractive_indices": [2.161, 2.383, 2.383], "birefringence": 0.222, "reflectance_below_the_gap": 0.157, "electronic_polarisability_Å3_per_formula_unit": 10.6, "static_permittivity_tensor": [[11.1, 0, 0], [0, 11.1, 0], [0, 0, 8.33]], "electronic_permittivity_tensor": [[5.68, 0, 0], [0, 5.68, 0], [0, 0, 4.67]], "born_charges_e": [{"site": "K", "mean": 1.11, "tensor": [[1.0, 0, 0], [0, 1.0, 0], [0, 0, 1.32]]}, {"site": "Mg", "mean": 1.5, "tensor": [[1.92, 0, 0], [0, 1.92, 0], [0, 0, 0.64]]}, {"site": "P", "mean": -2.61, "tensor": [[-2.93, 0, 0], [0, -2.93, 0], [0, 0, -1.97]]}], "infrared_active_frequencies_cm-1": [115, 148, 274, 347], "permittivity_that_each_adds": [1.19, 1.08, 2.45, 0.14], "other_optical_frequencies_cm-1": [108, 136, 207, 219, 247, 305], "highest_polar_longitudinal_frequency_cm-1": 365}, "structure": {"origin_choice": 2, "cell": {"a": 4.448, "c": 7.562}, "sites": [["K", "2c", 0.25, 0.25, 0.3602], ["Mg", "2a", 0.75, 0.25, 0], ["P", "2c", 0.25, 0.25, 0.8151]], "relaxed_in": "r²SCAN", "starting_structure": "a calculated one from the Materials Project"}, "ground_state": {"method": "r²SCAN", "program": "dft", "energy_above_hull_meV_per_atom": 0, "magnetic_order": "none"}, "notes_on_the_results": {"notes": ["The k-mesh may be coarse for the vibrations. It wasn't refined further, since a small error in their forces would change the static permittivity by under 4%.", "Of the 4.86 that the ions add to the mean permittivity, 2.45 comes from the vibration at 274 cm⁻¹ (kinetic energy 54% Mg and 46% P), 1.19 from that at 115 cm⁻¹ (59% K, 21% P and 20% Mg) and 1.08 from that at 148 cm⁻¹ (57% K and 34% P). The polar vibrations' mean frequency, weighted by what each adds and taken over inverse squares, is 167 cm⁻¹.", "The lowest optical vibration's kinetic energy is 99% K, and the highest one's 65% Mg and 33% P.", "The structure's symmetry forbids piezoelectricity."]}, "run_times": {"this_property": ["r²SCAN DFPT Γ-point phonons, permittivity and Born charges with their ground state (6 atoms, 100 k-points, further k-points of its own for the field's response): 77 s on 4 vCPUs (Intel Xeon)."]}}